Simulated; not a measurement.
{"formula": "Zn2NiSeO6", "space_group": "C2/c", "property": "relaxed structure and formation energy", "method": {"name": "r²SCAN+U (U = 2.4 eV on Ni)", "program": "dft", "known_error": "On oxides and halides with a U in our tests, it missed measured formation enthalpies by 0.03 eV per atom and volumes by 1% on average. Its competing phases and elements may have used any of our builds. Put on one zero, their energies agreed within 0.13 meV per atom in nine of ten, but about one magnetic run in fifty ended in another state."}, "notes": ["A learned potential took the relaxation's first steps, and DFT finished it. No distortion of lower symmetry was looked for, except any that an order of spins or orbitals brings, so the crystal may be unstable against one.", "The hull is built from a list of measured and predicted phases of these elements, in the same method. Most of those were relaxed by a learned potential and then loosely by DFT, which in a few left the potential's cell as it was.", "The energies of the metals with a U, and of O₂, F₂ and Cl₂, each have a shift that is fitted to measured formation enthalpies.", "A label such as O1 counts that element's sites, in the structure's order.", "The formation energy is relative to hcp Zn, Ni's fitted energy, trigonal Se and O₂'s fitted energy.", "Our list of phases has no other structure of this formula, so none was compared.", "In our tests on oxides of divalent Mn or Ni, the gap in r²SCAN with a U was mostly too narrow, by up to 1.8 eV.", "r²SCAN+U can choose the wrong magnetic order, or give one to a crystal that really has none."], "caution": "Some of these results are doubtful; see the notes after them.", "values": {"formation_energy_eV_per_atom": -1.241, "energy_above_hull_meV_per_atom": 35, "band_gap_eV": 1.37, "gap_is_direct": false, "least_direct_gap_eV": 1.56, "density_g_per_cm3": 5.75, "volume_Å3_per_atom": 10.52, "magnetic_order": "ferromagnetic", "kind_of_order_is_decided_in_this_method": false, "net_moment_μB_per_formula_unit": 2.0, "dimensions_of_bonding": 3, "is_polar": false, "nearest_neighbours_Å": {"Se–O": 1.78, "Zn–O": 1.91, "Ni–O": 2.01}, "neighbours": {"Zn": "4 O at 1.91 to 1.98 Å [ZnO₄ tetrahedron, angles 101 to 117°]", "Ni": "6 O (2 at 2.01, 2 at 2.06 and 2 at 2.09 Å) [NiO₆ octahedron, angles 74 to 101°]", "Se": "6 O (2 at 1.78, 2 at 1.79 and 2 at 1.89 Å) [SeO₆ octahedron, angles 84 to 95°]", "O1": "1 Se at 1.78 Å, 1 Zn at 1.91 Å and 1 Ni at 2.01 Å", "O2": "1 Se at 1.89 Å, 1 Zn at 1.95 Å and 2 Ni at 2.06 and 2.09 Å", "O3": "1 Se at 1.79 Å and 2 Zn at 1.97 and 1.98 Å"}, "shortest_distances_of_other_pairs_Å": {"Ni–Ni": 2.97, "Zn–Zn": 3.1, "Zn–Ni": 3.26}, "lowest_mixture_of_other_formulas": [{"formula": "NiSeO4", "space_group": "Cmcm", "share_of_atoms": 0.6, "formation_energy_eV_per_atom": -0.986, "structure_is_from": "the Materials Project"}, {"formula": "ZnO", "space_group": "P6_3mc", "share_of_atoms": 0.4, "formation_energy_eV_per_atom": -1.71, "structure_is_from": "the Materials Project"}], "energy_above_that_mixture_meV_per_atom": 35}, "structure": {"cell": {"a": 9.399, "b": 8.744, "c": 5.152, "beta": 96.38}, "sites": [["Zn", "8f", 0.1832, 0.0987, 0.2902], ["Ni", "4e", 0, 0.4155, 0.25], ["Se", "4e", 0, 0.76, 0.25], ["O", "8f", 0.1024, 0.2556, 0.061], ["O", "8f", 0.1089, 0.3994, 0.6245], ["O", "8f", 0.1202, 0.1017, 0.6419]], "relaxed_in": "r²SCAN+U (U = 2.4 eV on Ni)", "before_relaxation": {"source": "a calculated one from the Alexandria database", "space_group": "C2/c", "cell": {"a": 9.532, "b": 8.875, "c": 5.226, "beta": 96.57}, "sites": [["Zn", "8f", 0.1824, 0.0989, 0.291], ["Ni", "4e", 0, 0.4159, 0.25], ["Se", "4e", 0, 0.7593, 0.25], ["O", "8f", 0.1022, 0.2568, 0.0627], ["O", "8f", 0.1088, 0.4004, 0.6252], ["O", "8f", 0.1211, 0.102, 0.6431]]}}, "notes_on_the_results": {"notes": ["Another state ties with parallel spins, which are shown by convention.", "Through its 4 O, Zn shares corners with 2 Zn (Zn–O–Zn 104°), 3 Ni and 4 Se. Through its 6 O, Ni shares edges with 2 Ni and 3 Se, and corners with 6 Zn. Through its 6 O, Se shares edges with 3 Ni, and corners with 8 Zn.", "The relaxed crystal is itself among the listed phases, one from Alexandria.", "The magnetic order is undecided, since the lowest states are too close to rank with confidence.", "The gap depends on the order: in r²SCAN+U and on the same k-points, another state, with opposed spins and no net moment, has a gap that is 0.14 eV wider.", "Occupations of the d shells' natural orbitals, out of 1 for each spin, with U = 2.4 eV on Ni: Ni, majority 1.00 × 3, 0.99 × 2 and minority 0.99 × 3, 0.16, 0.15.", "The band gap is indirect, from the zone-boundary point k = (1, 0, 0) to Γ. Both edges of the gap belong to the majority spin. The least direct gap within one spin lies at Γ. Here k is in the reciprocal axes of the conventional cell."]}, "run_times": {"relaxation_and_ground_state": ["The learned potential PET-OMat, first guess at the structure, which DFT may not use (20 atoms): 10 s on 4 vCPUs (AMD EPYC).", "r²SCAN+U single point, 7 runs (20 atoms): from 11 s (48 k-points, light settings) to 27 s (48 k-points, spin-polarised) on 4 vCPUs (AMD EPYC), summing to 2.2 min.", "r²SCAN+U single point, 11 runs (spin-polarised): from 8 s (40 atoms, 30 k-points, light settings) to 45 s (40 atoms, 112 k-points) on 16 vCPUs (AMD EPYC), summing to 3.2 min.", "r²SCAN+U relaxation (20 atoms, 48 k-points, spin-polarised, 6 steps): 14 s on 16 vCPUs (AMD EPYC).", "r²SCAN+U single point with band energies, 2 runs (20 atoms, 224 k-points, spin-polarised): 23 s (bands at 10 k-points) and 29 s (bands at 79 k-points) on 16 vCPUs (AMD EPYC).", "Together these used 79 vCPU-minutes."]}}